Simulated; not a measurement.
{"formula": "U2Re2C3", "space_group": "C2/m", "property": "electric field gradients and quadrupole couplings", "method": {"name": "r²SCAN", "program": "dft", "known_error": "In our tests on 74 crystals, none a known magnet or with a U, 83 quadrupole couplings lay typically 10% from the measured ones, but small ones can be far off, and in four salts with nearly degenerate d orbitals Fe's Mössbauer splittings were mostly 1.6 to 3 times too large."}, "notes": ["The gradients are for atoms at rest. Vzz is the tensor's principal value of largest size. A coupling is the size of eQVzz/h, for the isotope's tabulated quadrupole moment Q (Stone, IAEA, INDC(NDS)-0833, 2021). A site's number counts its element's sites in the structure's order. The gradients are calculated with harder PAW data than usual, which can change the gradients at elements other than Re by about a tenth.", "Spin–orbit coupling is left out, which can move the gradients at and beside U and Re. In our tests it moved some heavy elements' by next to nothing, and Bi's in Bi₂Se₃ by over half.", "The gradients are those of the magnetic state, whose order, uneven filling of the orbitals or slight distortion can give a site a gradient or an asymmetry that the structure's symmetry forbids. Where it makes a site's atoms differ, the largest is given. An NQR line leaves out the hyperfine field of that order, which would split it.", "The remaining notes are on the crystal's structure and ground state.", "A partly filled 5f shell has several states in r²SCAN, and a calculation can end in one that is up to 0.1 eV per atom above the lowest, with another gap and another ranking of the magnetic orders. In our tests, r²SCAN's volumes for metals with moments on uranium ran from 4% too small to 7% too large. In our tests against measurement, r²SCAN bound uranium's carbides too weakly, by 0.05 to 0.3 eV per atom, and most where they have least carbon.", "DFT can miss strong correlation in the 5f bands of uranium, so the real states at the Fermi level may be quite different.", "r²SCAN can give a metal moments that are too large, or that the real one lacks, and can choose the wrong order."], "caution": "Some of these results are doubtful; see the notes after them.", "values": {"sites": {"U": {"Vzz_1e21_V_per_m2": null}, "Re": {"Vzz_1e21_V_per_m2": 22.5, "asymmetry": 0.83, "Vzz_axis": "along b", "isotope": "187Re", "quadrupole_coupling_size_MHz": 1056, "highest_NQR_line_MHz": 287}, "C1": {"Vzz_1e21_V_per_m2": -0.8, "asymmetry": 0.49}, "C2": {"Vzz_1e21_V_per_m2": 0.9, "asymmetry": 0.3}}}, "structure": {"cell": {"a": 11.414, "b": 3.116, "c": 5.662, "beta": 104.42}, "sites": [["U", "4i", 0.3982, 0, 0.6674], ["Re", "4i", 0.1564, 0, 0.8823], ["C", "2a", 0, 0, 0], ["C", "4i", 0.2569, 0, 0.2589]], "relaxed_in": "r²SCAN", "starting_structure": "a calculated one from the Materials Project"}, "ground_state": {"method": "r²SCAN", "program": "dft", "energy_above_hull_meV_per_atom": 109, "magnetic_order": "antiferromagnetic"}, "notes_on_the_results": {"notes": ["In 10²¹ V/m², Vzz comes out as −43.5 (asymmetry 0.19) at U. That isn't given as a value, since the f shell may be partly filled, and this calculation can't be relied on for which of its orbitals are filled.", "By Löwdin's projections, Re's d orbitals hold 5.64 electrons, and dxy + dx²−y² − (dxz + dyz)/2 − dz² is +0.05, with z along the axis of Vzz. These counts move charge from anions to cations, so they compare only between sites with like neighbours, and to about 0.03 electron. A positive imbalance makes Vzz more positive, but uneven p orbitals, which aren't counted, often outweigh it.", "At C1 and C2, a coarser mesh of k-points may change the gradient by up to a quarter, or by 0.04 × 10²¹ V/m² where it is small.", "Where the asymmetry is near 1, Vzz's sign and axis say little.", "The remaining notes are on the crystal's structure and ground state.", "The crystal lies 109 meV per atom above another structure of this formula, one from the Materials Project in space group C2/m too but with its atoms arranged differently.", "The ground state's moments on uranium are the spins alone, without the orbital moments that spin–orbit coupling brings. The real moments on uranium, and their order, may be quite different, and in many such metals they vanish."]}, "run_times": {"this_property": ["r²SCAN single point with electric field gradients, 2 runs (14 atoms, spin-polarised, 800 eV cutoff): 4.8 min (432 k-points) and 12 min (968 k-points) on 16 vCPUs (AMD EPYC).", "r²SCAN single point (14 atoms, 432 k-points, spin-polarised): 1.8 min on 16 vCPUs (AMD EPYC).", "Together these used 4.9 vCPU-hours."]}}